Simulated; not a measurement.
{"formula": "CsTlSiTe3", "space_group": "C2/m", "property": "relaxed structure and formation energy", "method": {"name": "r²SCAN+rVV10", "program": "our DFT code"}, "notes": ["A learned potential took the relaxation's first steps, and DFT finished it. No distortion of lower symmetry was looked for, except any that an order of spins or orbitals brings, so the crystal may be unstable against one.", "The values with spin–orbit coupling rest on a further run, with no atom moved. All the others leave it out. In our tests on six compounds, our DFT code and VASP differed by 0.01 eV per atom on average in the coupling's effect on the formation energy.", "The hull is built from a list of measured and predicted phases of these elements, in the same method. Most of those were relaxed by a learned potential and then loosely by DFT, which in a few left the potential's cell as it was.", "Without spin–orbit coupling, which lowers free atoms of Tl, Pb, Bi and Po, the cohesive energy is too high.", "A label such as Te1 counts that element's sites, in the structure's order.", "The formation energy is relative to bcc Cs, hcp Tl, diamond Si and trigonal Te.", "Our list of phases has no other structure of this formula, so none was compared.", "The gap in r²SCAN+rVV10 is typically 20 to 30% too narrow, by our tests.", "With spin–orbit coupling a gap in r²SCAN+rVV10 is usually too narrow, so it needn't be nearer the real one than the gap without."], "structure": {"cell": {"a": 14.221, "b": 7.467, "c": 10.522, "beta": 124.38}, "sites": [["Cs", "4i", 0.2042, 0, 0.841], ["Tl", "4i", 0.3912, 0, 0.6126], ["Si", "4i", 0.1196, 0, 0.1923], ["Te", "4g", 0, 0.2517, 0], ["Te", "4i", 0.1128, 0, 0.4212], ["Te", "4i", 0.319, 0, 0.2655]], "relaxed_in": "r²SCAN+rVV10", "before_relaxation": {"source": "a calculated one from the Open Quantum Materials Database", "space_group": "C2/m", "cell": {"a": 14.973, "b": 7.61, "c": 10.968, "beta": 126.84}, "sites": [["Cs", "4i", 0.199, 0, 0.8338], ["Tl", "4i", 0.3945, 0, 0.6097], ["Si", "4i", 0.1195, 0, 0.1895], ["Te", "4g", 0, 0.2511, 0], ["Te", "4i", 0.12, 0, 0.4168], ["Te", "4i", 0.3128, 0, 0.2609]]}}, "values": {"formation_energy_eV_per_atom": -0.556, "energy_above_hull_meV_per_atom": 8, "cohesive_energy_eV_per_atom": 3.13, "band_gap_eV": 1.4, "gap_is_direct": false, "least_direct_gap_eV": 1.43, "density_g_per_cm3": 5.39, "volume_Å3_per_atom": 38.42, "magnetic_order": "none", "formation_energy_with_spin_orbit_eV_per_atom": -0.531, "band_gap_with_spin_orbit_eV": 1.29, "least_direct_gap_with_spin_orbit_eV": 1.31, "dimensions_of_bonding": 3, "is_polar": false, "nearest_neighbours_Å": {"Si–Te": 2.46, "Tl–Te": 3.19, "Cs–Te": 3.73}, "neighbours": {"Cs": "9 Te (7 at 3.73 to 4.00 and 2 at 4.50 Å), 4 Si (1 at 4.42, 1 at 4.49 and 2 at 4.62 Å) and 1 Tl at 4.48 Å", "Tl": "5 Te at 3.19 to 3.75 Å [2 more Te at 3.91 Å]", "Si": "4 Te (1 at 2.46, 1 at 2.48 and 2 at 2.58 Å) [SiTe₄ tetrahedron, angles 94 to 113°]", "Te1": "2 Si at 2.58 Å (86° apart) and 4 Cs (2 at 4.00 and 2 at 4.50 Å)", "Te2": "1 Si at 2.46 Å, 3 Tl (1 at 3.28 and 2 at 3.75 Å) and 2 Cs at 3.73 and 3.84 Å", "Te3": "1 Si at 2.48 Å, 2 Tl at 3.19 and 3.56 Å and 3 Cs (1 at 3.79 and 2 at 3.86 Å)"}, "shortest_distances_of_other_pairs_Å": {"Si–Si": 3.52, "Tl–Si": 3.9}, "lowest_mixture_of_other_formulas": [{"formula": "Tl3SiTe3", "space_group": "P-1", "share_of_atoms": 0.389, "formation_energy_eV_per_atom": -0.309, "structure_is_from": "the Materials Project"}, {"formula": "Cs4Si2Te7", "space_group": "C2/c", "share_of_atoms": 0.361, "formation_energy_eV_per_atom": -0.796, "structure_is_by_analogy": true}, {"formula": "Cs2Si2Te5", "space_group": "C2/c", "share_of_atoms": 0.25, "formation_energy_eV_per_atom": -0.623, "structure_is_by_analogy": true}], "energy_above_that_mixture_meV_per_atom": 8}, "notes_on_the_results": {"notes": ["Through its 5 Te, Tl shares edges with 3 Tl and 1 Si, and corners with 2 Tl (Tl–Te–Tl 170°) and 3 Si. Through its 4 Te, Si shares edges with 1 Tl and 1 Si, and corners with 3 Tl. That count leaves out Cs.", "No moments survive from a start with parallel spins.", "The band gap is indirect, from a point near k = (0.5, 0.45, −0.15) to a point near k = (0.1, 0, 0.28). The least direct gap lies at a point near k = (0.1, 0, 0.28). Here k is in the reciprocal axes of the conventional cell."], "on_the_method": {"known_error": "On compounds with a large volume per atom in our tests, it missed measured formation enthalpies by 0.06 eV per atom and volumes by 1.7% on average. Its competing phases and elements may have used any of our builds. Put on one zero, their energies agreed within 0.13 meV per atom in nine of ten, but about one magnetic run in fifty ended in another state."}}, "run_times": {"relaxation_and_ground_state": ["The learned potential PET-MAD, first guess at the structure, which DFT may not use (12 atoms): 13 s on 4 vCPUs (AMD EPYC).", "Our DFT code, r²SCAN+rVV10 single point, 2 runs (12 atoms): 12 s (16 k-points) and 28 s (24 k-points, spin-polarised) on 4 vCPUs (Intel Xeon).", "Our DFT code, r²SCAN+rVV10 relaxation, 2 runs (12 atoms): 8 s (96 k-points, 2 steps) and 15 s (24 k-points, 7 steps) on 16 vCPUs.", "Our DFT code, r²SCAN+rVV10 single point with band energies, 3 runs (12 atoms, 3×3×3 k-mesh): from 12 s (bands at 45 k-points) to 17 s (bands at 67 k-points) on 16 vCPUs (Intel Xeon), summing to 42 s.", "Our DFT code, r²SCAN+rVV10 single point with band energies (12 atoms, 3×3×3 k-mesh, bands at 15 k-points): 23 s on 4 vCPUs (Intel Xeon).", "Our DFT code, r²SCAN+rVV10+SOC single point with band energies, 2 runs (12 atoms, 16 k-points): 14 s (bands at 13 k-points) and 26 s (with a search for the band edges over many further k-points) on 16 vCPUs (Intel Xeon).", "Together these used 33 vCPU-minutes."]}}